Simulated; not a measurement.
{"formula": "HfCo", "space_group": "Pm-3m", "property": "phonon spectrum", "method": {"name": "harmonic phonons by finite displacements in r²SCAN", "program": "The DFT code for the forces and phonopy 4.13 for the interpolation, with our own scripts for the force constants and sums", "known_error": "In our tests on crystals that r²SCAN makes magnetic metals, the highest optical frequency at Γ, without any longitudinal shift, was typically 4% from the measured one and at worst 19% (12 crystals), but it gave a stable ferromagnet (hcp Co) a large imaginary mode in two programs."}, "notes": ["The force constants are from frozen waves at 6 distinct wavevectors, on a superlattice that is at least 10 Å across.", "The electrons are smeared by 0.15 eV, which weakens any anomaly that comes from the Fermi surface.", "The sums over the modes are given whether or not the crystal survives to each temperature, and leave out anharmonicity, thermal expansion, the electrons' part and the spins' part.", "The k-points can move a metal's low modes far: in our tests a denser mesh raised one by half in one metal, and made a large imaginary one real in another.", "The spectrum is that of this magnetic state, and weak moments that the real metal lacks could hide an instability.", "An instability that the Fermi surface causes between the calculated wavevectors could be missed, as could a weak one to a uniform strain.", "The Debye temperature is that of a Debye spectrum with the same mean frequency, and can lie far from the usual one, which rests on the sound waves.", "The dispersion's lines are in the reciprocal axes of the conventional cell, and run from Γ up to the wave that doubles the primitive cell. A point with * is interpolated, which is least sure for the lowest branches, and can make a real mode imaginary.", "The values leave out spin–orbit coupling.", "The remaining notes are on the crystal's structure and ground state.", "r²SCAN can give a metal moments that are too large, or that the real one lacks, and can choose the wrong order."], "structure": {"cell": {"a": 3.169}, "sites": [["Hf", "1a", 0, 0, 0], ["Co", "1b", 0.5, 0.5, 0.5]], "relaxed_in": "r²SCAN", "starting_structure": "a measured one from the Crystallography Open Database"}, "values": {"has_imaginary_modes": false, "highest_frequency_cm-1": 201, "optical_frequencies_at_gamma_cm-1": [181, 181, 181], "frequencies_at_zone_boundary_cm-1": {"M": [84, 129, 129, 181, 181, 188], "X": [87, 87, 182, 183, 183, 197], "R": [154, 154, 154, 181, 181, 181]}, "dispersion_cm-1": {"(ζ, 0, 0)": {"ζ = 0": [0, 0, 0, 181, 181, 181], "ζ = 1/8*": [34, 34, 65, 181, 181, 187], "ζ = 1/4*": [62, 62, 121, 181, 181, 197], "ζ = 3/8*": [81, 81, 163, 182, 182, 201], "ζ = 1/2": [87, 87, 182, 183, 183, 197]}, "(ζ, ζ, 0)": {"ζ = 0": [0, 0, 0, 181, 181, 181], "ζ = 1/8*": [46, 51, 86, 181, 182, 190], "ζ = 1/4": [75, 94, 141, 182, 182, 194], "ζ = 3/8*": [84, 120, 147, 181, 183, 186], "ζ = 1/2": [84, 129, 129, 181, 181, 188]}, "(ζ, ζ, ζ)": {"ζ = 0": [0, 0, 0, 181, 181, 181], "ζ = 1/8*": [61, 61, 98, 182, 182, 192], "ζ = 1/4*": [110, 110, 138, 183, 183, 189], "ζ = 3/8*": [141, 142, 142, 183, 183, 183], "ζ = 1/2": [154, 154, 154, 181, 181, 181]}}, "density_of_states": {"bin_width_cm-1": 20, "percent_of_modes": [0, 0, 1, 4, 12, 9, 10, 12, 2, 50, 0]}, "mean_frequency_cm-1": 150, "mean_frequency_by_element_cm-1": {"Hf": 125, "Co": 176}, "debye_temperature_of_the_mean_frequency_K": 288, "widest_gap_cm-1": 0, "zero_point_energy_meV_per_atom": 27.9, "vibrational_free_energy_meV_per_atom": {"50 K": 28, "100 K": 24, "200 K": 4, "298 K": -27, "600 K": -165, "1000 K": -408}, "vibrational_entropy_J_per_K_mol_atoms": {"50 K": 3.0, "100 K": 11.5, "200 K": 25.5, "298 K": 34.8, "600 K": 51.8, "1000 K": 64.4}, "isochoric_heat_capacity_J_per_K_mol_atoms": {"50 K": 7.3, "100 K": 17.0, "200 K": 22.5, "298 K": 23.8, "600 K": 24.7, "1000 K": 24.8}, "isochoric_specific_heat_at_298_K_J_per_g_K": 0.201, "mean_on_site_force_constant_N_per_m": {"Hf": 178, "Co": 110}, "rms_displacement_along_one_axis_at_298_K_Å": {"Hf": 0.062, "Co": 0.071}, "rms_displacement_along_one_axis_at_0_K_Å": {"Hf": 0.029, "Co": 0.041}}, "ground_state": {"method": "r²SCAN", "program": "dft", "energy_above_hull_meV_per_atom": 0, "magnetic_order": "ferromagnetic"}, "notes_on_the_results": {"notes": ["The zone's boundary is listed only where a wave doubles the cell. The softest mode there has 100% of its kinetic energy on Hf. Hf moves furthest.", "The spectrum has no gap wider than 6 cm⁻¹.", "The forces are those of its calculated ferromagnetic order at 0 K."]}, "run_times": {"this_property": ["r²SCAN single point (2 atoms, 8,192 k-points, spin-polarised): 21 s on 4 vCPUs (AMD EPYC).", "r²SCAN single point, 7 runs (spin-polarised): from 43 s (2 atoms, 8,192 k-points) to 3.5 min (8 atoms, 2,048 k-points) on 16 vCPUs (AMD EPYC), summing to 13 min.", "phonopy, phonon spectrum and thermal properties from given force constants (2 atoms): 2 s on 4 vCPUs (AMD EPYC).", "phonopy, phonon density of states from given force constants (2 atoms): 3 s on 4 vCPUs (AMD EPYC).", "phonopy, phonon dispersion from given force constants (2 atoms): 2 s on 4 vCPUs (AMD EPYC).", "Together these used 3.5 vCPU-hours."]}}